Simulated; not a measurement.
{"formula": "Ca2SiO4", "space_group": "Pnma", "property": "Bader charges", "method": {"name": "r²SCAN, with Bader's analysis of the density", "program": "our DFT code", "known_error": "In our tests on over 100 crystals, our DFT code's and VASP's mean charges of an element differed by 0.01 e in the median, and by about 0.3 e at most, in perchlorates, where our DFT code's match a calculation with all the electrons."}, "notes": ["A Bader charge is not an oxidation state: in a salt it's usually smaller, and in an alloy it also counts how the atoms share the space.", "Our own script averages the atoms' charges, and gives any maximum of the density on a bond between two like atoms of a non-metal or metalloid to those atoms.", "The remaining notes are on the crystal's structure and ground state.", "The gap in r²SCAN is typically 20 to 30% too narrow, by our tests."], "values": {"mean_charges_e": {"Ca": 1.61, "Si": 3.29, "O": -1.63}, "mean_basin_volumes_Å3": {"Ca": 12.2, "Si": 2.9, "O": 17.2}}, "structure": {"cell": {"a": 11.208, "b": 6.747, "c": 5.075}, "sites": [["Ca", "4a", 0, 0, 0], ["Ca", "4c", 0.2193, 0.25, 0.4904], ["Si", "4c", 0.4036, 0.25, 0.9272], ["O", "4c", 0.0391, 0.25, 0.7027], ["O", "4c", 0.4073, 0.25, 0.2475], ["O", "8d", 0.1623, 0.5555, 0.297]], "relaxed_in": "r²SCAN", "starting_structure": "a measured one from the Crystallography Open Database"}, "ground_state": {"method": "r²SCAN", "program": "our DFT code", "energy_above_hull_meV_per_atom": 0, "magnetic_order": "none"}, "run_times": {"this_property": ["Our DFT code, r²SCAN single point with Bader charges (28 atoms, 108 k-points): 18 s on 16 vCPUs (AMD EPYC)."]}}